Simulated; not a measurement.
{"series": "Knocking F, kicked with any ligands of its own, off Si(111), with one H on each top Si atom, along the normal, after a modification (added HF)", "what_changes": "the coverage, and with it the site", "about": "These values are gathered from the members' own records, and the series may have further members that aren't given here. A pair of members is compared in the methods that have both. The methods disagree on it if two put it in opposite orders, each by more than any stated margin, and it's otherwise too close to tell if one is within that margin. Signs are counted likewise. A percentage is null where the mean size is within the margin. Agreement between methods doesn't show that they're right.", "quantities": [{"quantity": "the least kick that takes it off, in eV", "methods_and_checks": ["Molecular dynamics in r²SCAN in VASP, on few k-points, with each threshold found to within 3%. Where surfaces are compared, each has one site, chosen for its few bonds to the host, and beside a foreign atom if any is. It needn't be the easiest site. A group's atoms all get the same velocity, and the threshold for a recoil of just one of them could be quite different. A sample was searched again in other functionals. Three thresholds in r²SCAN were checked against electron-beam damage. A threshold's largest part is the energy to free an atom, which was checked by 24 elements' cohesive energies, without zero-point or spin–orbit terms. In r²SCAN those are a mean of 0.36 eV (6%) off, and the differences between elements 0.51 eV (25%), of which 94% have the right sign. The three thresholds meet the marks that were set beforehand, but those differences miss theirs, of 20%, so a comparison between elemental solids is rough."], "members": [{"member": "1 in the cell, or 0.9 per nm²: F from atom 69, with 1 bond to Si", "r²SCAN": 6.54}, {"member": "2 in the cell, or 1.7 per nm²: F from atom 63, with 1 bond to Si", "note": "F₂(SiH) leaves. Its own record lists doubts.", "r²SCAN": 4.26}, {"member": "3 in the cell, or 2.6 per nm²: F from atom 57, with 1 bond to Si", "note": "F₃Si leaves. Its own record lists doubts.", "r²SCAN": 4.79}, {"member": "4 in the cell, or 3.5 per nm²: F from atom 75, with 1 bond to Si", "note": "F₃Si leaves. Its own record lists doubts.", "r²SCAN": 4.54}, {"member": "6 in the cell, or 5.2 per nm²: F from atom 67, with 1 bond to Si", "r²SCAN": 8.51}]}, {"quantity": "the frozen removal energy, in eV", "methods_and_checks": ["In VASP, on few k-points. The energy to take the kicked atoms far away with every atom frozen, theirs and the slab's, as single points on the r²SCAN structure. The slab and the free atoms are each neutral, and each the lowest that a few starting spins led to. The other methods start from r²SCAN's electronic states, and only rVV10 has long-range dispersion. Nothing relaxes, so it's more than a desorption energy. It can't be measured."], "members": [{"member": "1 in the cell, or 0.9 per nm²: F from atom 69, with 1 bond to Si", "r²SCAN": 5.83, "r²SCAN+rVV10": 5.87, "PBEsol": 6.2, "RPBE": 5.58, "HSE06": 5.71}, {"member": "2 in the cell, or 1.7 per nm²: F from atom 63, with 1 bond to Si", "note": "Its own record lists doubts.", "r²SCAN": 6.57, "r²SCAN+rVV10": 6.61, "PBEsol": 6.9, "RPBE": 6.29, "HSE06": 6.44}, {"member": "3 in the cell, or 2.6 per nm²: F from atom 57, with 1 bond to Si", "note": "Its own record lists doubts.", "r²SCAN": 6.76, "r²SCAN+rVV10": 6.8, "PBEsol": 7.07, "RPBE": 6.44, "HSE06": 6.62}, {"member": "4 in the cell, or 3.5 per nm²: F from atom 75, with 1 bond to Si", "note": "Its own record lists doubts.", "r²SCAN": 6.76, "r²SCAN+rVV10": 6.8, "PBEsol": 7.06, "RPBE": 6.43, "HSE06": 6.62}, {"member": "6 in the cell, or 5.2 per nm²: F from atom 67, with 1 bond to Si", "r²SCAN": 6.77, "r²SCAN+rVV10": 6.8, "PBEsol": 7.08, "RPBE": 6.45, "HSE06": 6.63}], "agreement": {"margin": 0.1, "all methods": {"on_each_member's_sign": {"agree": 5, "disagree": 0}, "on_each_pair's_order": {"agree": 7, "disagree": 0, "too_close_to_tell": 3}}, "r²SCAN+rVV10 against r²SCAN": {"on_each_member's_sign": {"agree": 5, "disagree": 0}, "on_each_pair's_order": {"agree": 7, "disagree": 0, "too_close_to_tell": 3}, "mean_difference": 0.038, "mean_absolute_difference_as_percent_of_the_mean_size": 0.6, "mean_absolute_difference_in_changes_between_members_as_percent_of_their_mean_size": 1.0}, "PBEsol against r²SCAN": {"on_each_member's_sign": {"agree": 5, "disagree": 0}, "on_each_pair's_order": {"agree": 7, "disagree": 0, "too_close_to_tell": 3}, "mean_difference": 0.324, "mean_absolute_difference_as_percent_of_the_mean_size": 5.0, "mean_absolute_difference_in_changes_between_members_as_percent_of_their_mean_size": 7.7}, "RPBE against r²SCAN": {"on_each_member's_sign": {"agree": 5, "disagree": 0}, "on_each_pair's_order": {"agree": 7, "disagree": 0, "too_close_to_tell": 3}, "mean_difference": -0.3, "mean_absolute_difference_as_percent_of_the_mean_size": 4.6, "mean_absolute_difference_in_changes_between_members_as_percent_of_their_mean_size": 9.7}, "HSE06 against r²SCAN": {"on_each_member's_sign": {"agree": 5, "disagree": 0}, "on_each_pair's_order": {"agree": 7, "disagree": 0, "too_close_to_tell": 3}, "mean_difference": -0.134, "mean_absolute_difference_as_percent_of_the_mean_size": 2.0, "mean_absolute_difference_in_changes_between_members_as_percent_of_their_mean_size": 2.4}}}]}